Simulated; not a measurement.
{"film": "amorphous SiOCN with 11% H", "guest": "Ni", "charge": "0", "method": "Plane-wave PAW DFT in our DFT code, at Γ, in fixed periodic cells with one added atom of the guest. Many starts were proposed by a learned potential, and r²SCAN found every structure here, with a cutoff of 330 eV, coarse grids and a held total spin. Energies are single points at those structures, with a free spin and the program's search for lower electronic states, in r²SCAN, r²SCAN+rVV10 and PBEsol at 570 eV, and in HSE06 and DD-PBE0 at 510 eV. (The cutoffs are smooth, and the program's warnings quote their upper ends, 10% higher.) Another method may prefer another site, spin or path than r²SCAN's. DD-PBE0 is PBE0 with 1/ε∞ of exact exchange, here 0.36. A full shell with a wide gap was tested for a magnetic state only in r²SCAN. There is no spin–orbit coupling, and no thermal or zero-point term. A cell's highest filled and lowest empty Kohn–Sham levels are given where they lie at the guest, shifted for its images, which can put them outside the gap.", "cells": "The film is modelled by 5 periodic cells, with no surface, which were chosen from 12 for a low energy and a wide gap. Each was built from chosen groups, with no dangling bond, by Wooten, Winer and Weaire's bond switching on our own rough springs, at a chosen 2.25 g/cm³, so its chemistry is assumed, and a deposited film has more defects. The learned potential PET-MAD-S 1.6 then relaxed each, with or without a brief anneal, and kept whichever of 40 or more local disturbances lowered it, and r²SCAN+rVV10 relaxed it to zero stress. This record uses 3 of them.", "check_against_measurements": "This film and charge haven't been checked. In the method's main check, which it missed, singly charged ions' barriers in SiO₂ and As₂Se₃ were about a quarter too low. Six looser comparisons were from 56% too low to 31% too high, and four disputed or doubtful measurements were missed by factors of 2 to 9.", "known_errors": "Cells' barriers scatter by a median 21% of their mean. A missed chain leaves a barrier too high, and a missed site too low. Searched twice as hard from another seed, 11 barriers under 2.8 eV moved by a mean of 7% (37% at worst). Higher ones are usually too high: 11 moved by a mean of 12% (39% at worst), mostly downwards. The RPA, at r²SCAN's structures, differed from 113 full shells' barriers by a mean of 4%, and VASP's r²SCAN from 14 barriers by 1%. In cells four times as large, 9 barriers at charge +1 moved by a mean of 1.4%, and 3 other saddles weren't found again. Real films have rarer and deeper traps, and other defects, than a few small cells do.", "film_alone": {"atoms_in_a_cell": {"Si": 40, "O": 40, "N": 18, "C": 10, "H": 14}, "density_g_per_cm3": 2.35, "r²SCAN_permittivity_at_Γ_as_a_median_of_three_cells": {"static": 4.79, "optical": 2.75}, "gap_at_Γ_eV": {"r²SCAN": 4.75, "r²SCAN+rVV10": 4.66, "PBEsol": 4.15, "HSE06": 5.63, "DD-PBE0": 7.36}}, "definitions": "A cell's barrier is the highest top on the lowest chain of hops found that takes the guest from its lowest site to a site at least 10 Å away, and counts from the lowest site. The search, in r²SCAN, pulled the guest from the low sites in many directions, ran elastic bands between some of them, converged the saddles that mattered, and relaxed to both sides of each. The other methods were run only at the first site and r²SCAN's one or two highest tops, so they can miss their own highest. It's that atom's own barrier, with no field and no other defect. The charge is the whole cell's, and the barrier has no correction for its images. The film's strain energy is that of its atoms as they stand, with the guest taken away, over the untouched film. Its lasting change compares the last site with the first, each emptied and relaxed. Two of the film's atoms count as bonded up to 0.33 Å over their covalent radii's sum, unless both are Si, Ge, B or P and they share two or more N, O or C neighbours. A bond is listed as broken or made only if their distance also changes by over 0.5 Å, and a metal's contacts with metals, Si or Ge aren't listed.", "this_charge's_mean_energy_over_the_stablest_at_mid-gap_eV": {"r²SCAN": 0.0, "HSE06": 0.0}, "mean_barrier_eV": {"r²SCAN": 2.51, "r²SCAN+rVV10": 2.49, "PBEsol": 2.43, "HSE06": 2.48, "DD-PBE0": 2.6}, "methods_spread_percent_of_r²SCAN's": 7, "methods_agree_on_the_cells'_order": false, "rates": {"about": "log₁₀ of the rate a second of such a move, from each method's mean barrier, with an assumed prefactor of 10¹³ a second, no field, and the film and the charge unchanged. An error of 0.2 eV is 1.5 powers of ten at 400 °C.", "100 °C": {"r²SCAN": -20.9, "r²SCAN+rVV10": -20.6, "PBEsol": -19.8, "HSE06": -20.5, "DD-PBE0": -22.1, "r²SCAN's_slowest_and_fastest_cells": [-24.1, -15.1]}, "400 °C": {"r²SCAN": -5.8, "r²SCAN+rVV10": -5.6, "PBEsol": -5.2, "HSE06": -5.6, "DD-PBE0": -6.5, "r²SCAN's_slowest_and_fastest_cells": [-7.6, -2.6]}}, "by_cell": {"cell 1": {"search": "314 pulls and 12 bands met 121 sites and 40 converged saddles, in 9,877 force calls, of which the last 3,855 gained little or nothing.", "barrier_eV": {"r²SCAN": 2.08, "r²SCAN+rVV10": 2.09, "PBEsol": 2.05, "HSE06": 1.96, "DD-PBE0": 2.04}, "r²SCAN": {"lowest_site": {"film's_bonds_changed": {"broken": {"Si–C": 1}}, "neighbours_Å": "C 1.86, O 1.93, Si 2.12", "guest's_Bader_charge_e": -0.11, "cell's_moment_μB": 0, "highest_filled_level": {"over_the_film's_valence_edge_eV": 1.49, "share_on_the_guest": 0.88}, "lowest_empty_level": {"over_the_film's_valence_edge_eV": 4.09, "share_on_the_guest": 0.42}, "film's_strain_energy_eV": 2.25, "atoms_within_3.6_Å_of_the_guest_xyz": "C -1.18 -0.91 -1.11; O 1.30 1.43 0.06; Si -0.45 -1.57 1.36; H -1.97 -0.15 -1.24; Si 0.10 -0.96 -2.42; O 0.80 0.58 -2.45; H -1.66 -1.87 -0.96; Si 2.03 1.07 -1.51; O -1.55 -0.98 2.39; N 1.01 -1.95 2.32; O 1.21 -2.11 -2.12; H -2.38 2.19 0.65; Si 1.67 2.63 1.25; O 3.09 -0.15 1.30; O -1.06 -3.06 0.95; Si 2.54 -1.68 1.61; O 2.52 -2.44 0.18"}, "highest_top": {"distance_from_the_lowest_site_Å": 10.9, "film's_bonds_changed_since_then": {"made": {"Si–C": 1}}, "neighbours_Å": "N 1.88, Si 2.06, H 2.13", "guest's_Bader_charge_e": 0.0, "cell's_moment_μB": 0, "highest_filled_level": {"over_the_film's_valence_edge_eV": 2.34, "share_on_the_guest": 0.89}, "lowest_empty_level": {"over_the_film's_valence_edge_eV": 4.15, "share_on_the_guest": 0.49}, "film's_strain_energy_eV": 0.62, "atoms_within_3.6_Å_of_the_guest_xyz": "N 0.46 1.69 0.68; Si -1.25 1.62 -0.24; H -1.31 -0.61 -1.56; H 1.25 1.88 0.05; C -1.94 0.31 -1.57; O -2.20 1.85 1.11; H -2.93 0.00 -1.22; Si 0.48 2.98 1.82"}, "hops": [{"top_eV": 1.39, "neighbours_at_the_top_Å": "C 1.88, Si 2.06, O 2.21, O 2.46, O 2.49", "next_site_eV": 0.87, "neighbours_there_Å": "C 1.88, O 2.03, O 2.05, Si 2.07", "guest_moves_Å": 1.8, "film's_largest_move_Å": 0.6}, {"top_eV": 2.0, "neighbours_at_the_top_Å": "C 1.90, Si 2.10, O 2.23, O 2.33, Si 2.36", "next_site_eV": 0.67, "neighbours_there_Å": "C 1.89, O 2.08, Si 2.09", "guest_moves_Å": 2.8, "film's_largest_move_Å": 2.4, "lesser_sites_passed": 1}, {"top_eV": 1.82, "neighbours_at_the_top_Å": "H 1.86, O 1.93, O 2.09, Si 2.73", "next_site_eV": 1.36, "neighbours_there_Å": "O 1.86, O 1.90, Si 2.16", "guest_moves_Å": 1.8, "film's_largest_move_Å": 1.5}, {"top_eV": 1.96, "neighbours_at_the_top_Å": "H 1.78, O 1.89, Si 2.15, O 2.17", "next_site_eV": 1.26, "neighbours_there_Å": "C 1.86, O 2.11, Si 2.18", "guest_moves_Å": 1.8, "film's_largest_move_Å": 1.3, "lesser_sites_passed": 1}, {"top_eV": 1.72, "neighbours_at_the_top_Å": "H 1.87, C 1.94, O 2.02, Si 2.16, Si 2.34, O 2.40", "next_site_eV": 0.66, "neighbours_there_Å": "H 1.43, C 1.88, O 1.98, N 2.10", "guest_moves_Å": 3.2, "film's_largest_move_Å": 1.5, "lesser_sites_passed": 3}, {"top_eV": 2.08, "neighbours_at_the_top_Å": "N 1.88, Si 2.06, H 2.13", "next_site_eV": 0.96, "neighbours_there_Å": "C 1.83, Si 2.16", "guest_moves_Å": 5.4, "film's_largest_move_Å": 2.0, "lesser_sites_passed": 4}], "film's_bonds_changed_at_the_end": {"broken": {"Si–C": 1}, "made": {"Si–C": 1}}, "lasting_change_in_the_film_eV": 0.0}}, "cell 2": {"search": "5 paths that a learned potential proposed, 212 pulls and 12 bands met 99 sites and 28 converged saddles, in 7,368 force calls, of which the last 3,797 gained little or nothing.", "barrier_eV": {"r²SCAN": 2.75, "r²SCAN+rVV10": 2.73, "PBEsol": 2.6, "HSE06": 2.71, "DD-PBE0": 2.75}, "r²SCAN": {"lowest_site": {"film's_bonds_changed": {"broken": {"Si–C": 1}}, "neighbours_Å": "C 1.94, C 2.02, Si 2.08, N 2.12, Si 2.36, Si 2.41", "guest's_Bader_charge_e": -0.08, "cell's_moment_μB": 0, "highest_filled_level": {"over_the_film's_valence_edge_eV": 0.93, "share_on_the_guest": 0.68}, "lowest_empty_level": {"over_the_film's_valence_edge_eV": 3.81, "share_on_the_guest": 0.31}, "film's_strain_energy_eV": 1.65, "atoms_within_3.6_Å_of_the_guest_xyz": "C -0.83 -1.72 -0.30; C 0.46 1.88 0.58; Si -0.02 0.61 1.98; N -0.70 0.47 -1.95; Si -0.37 2.03 -1.15; Si -1.91 -0.67 -1.31; Si 2.31 1.42 0.09; O 1.88 -1.80 -1.06; Si 0.69 -2.70 -0.54; N -3.02 0.17 -0.23; Si -1.70 -2.53 1.05; O 1.27 0.54 3.00; C 2.74 0.89 -1.73; N 3.18 0.30 1.16; N -1.93 2.72 -1.14; O -0.68 -2.53 2.35; C -1.40 0.76 3.18"}, "highest_top": {"distance_from_the_lowest_site_Å": 7.5, "film's_bonds_changed_since_then": {"made": {"Si–C": 1}}, "neighbours_Å": "H 1.50, H 1.82, N 2.23, Si 2.77", "guest's_Bader_charge_e": 0.31, "cell's_moment_μB": 0, "highest_filled_level": {"over_the_film's_valence_edge_eV": 1.87, "share_on_the_guest": 0.85}, "film's_strain_energy_eV": 2.13, "atoms_within_3.6_Å_of_the_guest_xyz": "H -1.13 0.05 0.99; H 1.45 -0.88 -0.66; N -1.31 -1.28 0.72; N 1.02 1.80 -0.82; H 0.19 2.31 -0.49; C 1.21 -1.56 -1.52; H 0.10 1.41 2.37; Si -0.30 -1.06 -2.54; N -1.92 -0.76 -1.90; H 1.03 -2.53 -1.05; Si -2.53 -1.53 -0.45; H 1.44 -2.60 1.19; Si -0.82 -2.36 2.02; Si 0.99 1.70 -2.57; N 0.17 0.42 -3.29; O -0.45 -1.33 3.18"}, "hops": [{"top_eV": 1.59, "neighbours_at_the_top_Å": "C 1.90, Si 2.02, N 2.09, O 2.17", "next_site_eV": 0.86, "neighbours_there_Å": "C 1.89, N 2.01, Si 2.09", "guest_moves_Å": 2.9, "film's_largest_move_Å": 1.2, "lesser_sites_passed": 2}, {"top_eV": 2.41, "neighbours_at_the_top_Å": "H 1.59, N 2.20, N 2.22, Si 2.23", "next_site_eV": 1.4, "neighbours_there_Å": "C 1.86, N 2.08, Si 2.14", "guest_moves_Å": 2.7, "film's_largest_move_Å": 1.5, "lesser_sites_passed": 2}, {"top_eV": 2.48, "neighbours_at_the_top_Å": "H 1.60, Si 2.26, N 2.27, N 2.41", "next_site_eV": 1.65, "neighbours_there_Å": "H 1.78, C 1.91, N 1.97, Si 2.14", "guest_moves_Å": 2.4, "film's_largest_move_Å": 2.2, "lesser_sites_passed": 1}, {"top_eV": 2.75, "neighbours_at_the_top_Å": "H 1.50, H 1.82, N 2.23, Si 2.77", "next_site_eV": 2.14, "neighbours_there_Å": "H 1.42, H 1.88, N 1.92, N 2.22, Si 2.87", "guest_moves_Å": 1.6, "film's_largest_move_Å": 1.6, "lesser_sites_passed": 1}, {"top_eV": 2.5, "neighbours_at_the_top_Å": "H 1.42, N 1.81", "next_site_eV": 1.02, "neighbours_there_Å": "H 1.44, N 1.87, N 2.00, O 2.01", "guest_moves_Å": 2.0, "film's_largest_move_Å": 0.9}, {"top_eV": 1.73, "neighbours_at_the_top_Å": "H 1.43, N 1.85, O 2.07, O 2.43", "next_site_eV": 1.73, "neighbours_there_Å": "H 1.43, N 1.88, O 2.10, O 2.16", "guest_moves_Å": 1.3, "film's_largest_move_Å": 2.0}], "film's_bonds_changed_at_the_end": {"broken": {"N–H": 1}, "made": {"Si–C": 1}}, "lasting_change_in_the_film_eV": 0.0}}, "cell 3": {"search": "10 paths that a learned potential proposed, 200 pulls (13 of them drawing together atoms of the film that had lost a bond) and 9 bands met 115 sites and 35 converged saddles, in 7,875 force calls, of which the last 3,631 gained little or nothing.", "barrier_eV": {"r²SCAN": 2.72, "r²SCAN+rVV10": 2.65, "PBEsol": 2.64, "HSE06": 2.77, "DD-PBE0": 3.0}, "r²SCAN": {"lowest_site": {"film's_bonds_changed": {"broken": {"Si–C": 1}}, "neighbours_Å": "C 1.85, O 1.99, Si 2.15", "guest's_Bader_charge_e": 0.12, "cell's_moment_μB": 0, "highest_filled_level": {"over_the_film's_valence_edge_eV": 1.84, "share_on_the_guest": 0.91}, "lowest_empty_level": {"over_the_film's_valence_edge_eV": 3.6, "share_on_the_guest": 0.48}, "film's_strain_energy_eV": 1.9, "atoms_within_3.6_Å_of_the_guest_xyz": "C 0.41 -0.53 1.73; O -1.68 1.04 0.23; Si 1.66 -0.98 -0.96; H -0.31 -1.33 1.96; H 1.41 -0.92 1.93; Si -2.90 0.17 -0.48; Si 0.11 0.94 2.83; N 2.15 0.28 -2.09; O 3.07 -1.16 -0.09; O 1.38 -2.32 -1.89; O 0.99 2.24 2.37; Si -2.34 2.04 1.48; O -1.34 1.71 2.70; O -3.34 -0.90 0.66; N -2.92 -0.66 -1.94"}, "highest_top": {"distance_from_the_lowest_site_Å": 8.2, "film's_bonds_changed_since_then": {"made": {"Si–C": 1}}, "neighbours_Å": "N 1.94, O 2.38, C 2.47", "guest's_Bader_charge_e": 0.26, "cell's_moment_μB": 0, "highest_filled_level": {"over_the_film's_valence_edge_eV": 2.95, "share_on_the_guest": 0.86}, "film's_strain_energy_eV": 0.45, "atoms_within_3.6_Å_of_the_guest_xyz": "N -0.85 1.19 -1.27; O 1.98 -1.01 0.83; Si 0.59 2.16 -0.98; C -0.62 -2.39 -0.14; H -0.63 -2.21 -1.22; N 2.03 1.10 -1.27; Si 1.20 -2.42 0.44; O 0.67 -0.75 -2.57; Si -0.69 0.20 -2.69; Si -2.30 1.58 -0.29; N -1.93 1.57 1.48; N 0.87 1.94 2.39; Si -2.43 -2.15 0.47; Si -0.60 2.65 1.84; O -2.66 -1.04 1.70; Si 2.18 -0.06 -2.54; H 2.89 1.60 -1.03; C -0.05 3.46 0.29; O -0.79 0.06 3.38; Si -2.24 0.30 2.65; H -0.63 -3.50 -0.09"}, "hops": [{"top_eV": 2.19, "neighbours_at_the_top_Å": "H 1.92, N 2.06, O 2.08, Si 2.21", "next_site_eV": 1.72, "neighbours_there_Å": "O 1.88, N 2.00, Si 2.34", "guest_moves_Å": 2.4, "film's_largest_move_Å": 1.0}, {"top_eV": 2.53, "neighbours_at_the_top_Å": "H 1.43, O 1.93", "next_site_eV": 1.7, "neighbours_there_Å": "H 1.42, H 1.81, N 1.81, H 1.93, O 2.32", "guest_moves_Å": 2.1, "film's_largest_move_Å": 1.4, "lesser_sites_passed": 2}, {"top_eV": 2.69, "neighbours_at_the_top_Å": "H 1.42, N 1.83, H 2.11, O 2.13", "next_site_eV": 1.73, "neighbours_there_Å": "H 1.41, N 1.87, N 1.89, O 2.23", "guest_moves_Å": 2.7, "film's_largest_move_Å": 2.5}, {"top_eV": 2.04, "neighbours_at_the_top_Å": "H 1.43, N 1.92, N 2.03, O 2.18, Si 2.29", "next_site_eV": 0.58, "neighbours_there_Å": "N 1.89, N 1.99, Si 2.12, O 2.24", "guest_moves_Å": 1.5, "film's_largest_move_Å": 1.5, "lesser_sites_passed": 1}, {"top_eV": 2.72, "neighbours_at_the_top_Å": "N 1.94, O 2.38, C 2.47", "next_site_eV": 1.22, "neighbours_there_Å": "C 1.86, N 2.06, Si 2.20", "guest_moves_Å": 3.2, "film's_largest_move_Å": 2.1, "lesser_sites_passed": 1}, {"top_eV": 2.37, "neighbours_at_the_top_Å": "C 1.83, Si 2.12, O 2.17", "next_site_eV": 2.09, "neighbours_there_Å": "C 1.86, Si 2.12", "guest_moves_Å": 3.1, "film's_largest_move_Å": 2.4, "lesser_sites_passed": 3}], "film's_bonds_changed_at_the_end": {"broken": {"Si–C": 1}, "made": {"Si–C": 1}}, "lasting_change_in_the_film_eV": 0.0}}}, "doubts": ["Some of these results are doubtful; see the notes after them."], "notes_on_the_results": {"doubts": ["At the highest top in cell 2, the state in DD-PBE0 has opposite spins on different atoms, but the structure was found without spin.", "In the single step over the highest top in cell 2, one of the film's atoms moves 1.5 Å, and the guest only 0.4 Å. That may be what frees the guest, or a lower chain may avoid it."]}, "run_times": ["further relaxations at one charge, in r²SCAN at the searches' cutoff, in our DFT code, 3 runs (123 atoms): 102 to 143 s each on one H100.", "a stretch of the search for hops, in r²SCAN at the searches' cutoff, in our DFT code, 5 runs (123 atoms): 442 to 1,559 s each on one H100.", "single points in r²SCAN, with the search for lower states, in our DFT code, 9 runs (122 to 123 atoms): 237 to 889 s each on 8 vCPUs (AMD EPYC 9755, Intel Xeon Platinum 8375C).", "single points in r²SCAN, then r²SCAN+rVV10, then PBEsol, with the search for lower states, in our DFT code, 8 runs (123 atoms): 216 to 649 s each on 8 vCPUs (AMD EPYC 9755, Intel Xeon 6975P-C, Intel Xeon Platinum 8375C).", "single points in HSE06, then DD-PBE0, with the search for lower states, in our DFT code (123 atoms): 1,349 s on 16 vCPUs (Intel Xeon 6975P-C).", "single points in HSE06, then DD-PBE0, with the search for lower states, in our DFT code, 7 runs (123 atoms): 37 to 69 s each on one H100.", "relaxations of the film with the guest taken out, in r²SCAN at the searches' cutoff, in our DFT code, 3 runs (122 atoms): 171 to 198 s each on 4 vCPUs (AMD EPYC, AMD EPYC 9755).", "searches for saddles and their ends with a learned potential, and not DFT, 4 runs (123 atoms): 184 to 345 s each on one shared H100.", "saddles from proposed paths, in r²SCAN at the searches' cutoff, in our DFT code, 2 runs (123 atoms): 78 to 148 s each on one H100.", "bands that could complete a lower chain, in r²SCAN at the searches' cutoff, in our DFT code (123 atoms): 73 s on one H100."]}